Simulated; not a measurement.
{"material": "Mo(110) on TiC(110) (rock salt structure)", "family": "metal films on conducting carbides and nitrides", "design": {"metal": "Mo(110)", "substrate": "TiC(110)"}, "interface": "Mo(110) on TiC(110) (rock salt structure)", "metal_structure": "bcc", "model": "A clean film on a clean face, at 0 K. It is strained to a common cell with at least six of its atoms to a layer, and never to a smaller one or a multiple of that, even where the two lattices match, so it usually meets the face at many different sites. The work of adhesion is the work to part them, or twice the metal's surface energy if that is less. The contact angle follows from it by the Young–Dupré equation.", "method": "r²SCAN+rVV10 with PAW, in the DFT code. The learned potential PET-MAD searched for the face's reconstruction and the film's placing, and DFT relaxed the lowest that it found, with the ceramic's lower half held and the film's outer layers rigid. There is no dipole correction. The film was laid on two reconstructions. The first is from a search of the face's smallest cell, and the second is the lowest that fits this cell from further searches, of larger cells too. The work is counted from the more stable interface, which is the first, to the lower of the two bare slabs and of the two free films. The structures, the distances and the work before the sides relax are that interface's. The ceramic's surface energy is that of the lowest reconstruction that PET-MAD found in short searches of the face's smallest cell and of larger ones, by r²SCAN+rVV10, with its own PAW datasets and a smooth cutoff centred on 390 eV. It was relaxed on the slab's top, and the underside's share was taken off, so that the value is for a slab with it on both faces. A longer search might lower it. Each material's crystal, the ceramic's surface energy and the metal's were calculated once beforehand, and aren't among this design's timed runs. The crystals are from the DFT code, and a surface energy whose method isn't given above is from the DFT code.", "check_against_measurements": {"summary": "The work of adhesion was compared with published wetting, mostly read at second hand (Samsonov 1980, Xiao 1996, Nicholas 1998, Frage 2002, and others). Nearly all is of liquid drops, whose works were divided by 0.78, the median ratio of the liquids' measured tensions to the calculated surface energies. Only six pairs on these crystals were scored, too few for a verdict. Changes between Ag, Cu, Co and Ni on TiN were 0.89 J/m² off, against 1.68 for predicting none. The one change of substrate was 2.7 J/m² off, against a single doubtful angle for Co on ZrN, so the least change is supported only for a change of metal. On TiN and TiC, Ag, Cu, Co and Sn came out 0.5 to 1.2 J/m² too high. Pairs that reacted in the laboratory or were disputed were left out, though some are allowed here, such as Co on TiC. The angle was not scored, and the height is unchecked. Those six are all on the rock salt structure. Two that were found later, Cu on Mo₂C and Ag on Ti₂SnC, were missed by 0.1 and 0.2 J/m². The second was calculated to wet fully, so its value is just twice silver's surface energy. The other structures are unchecked, as are films of Sb, Bi and compounds.", "properties": {"work of adhesion": {"bar": "missed, with an error in a change of 1.30 J/m² where at most 0.45 was allowed, on 4 independent changes where 8 were needed", "least_change_taken_as_resolved": "1.5 J/m²"}}}, "caution": "Some of these results are doubtful; see the notes after them.", "work_of_adhesion_J_per_m2": 4.81, "work_to_part_J_per_m2": 4.81, "work_to_part_before_sides_relax_J_per_m2": 6.69, "work_to_part_by_PET_MAD_J_per_m2": null, "given_back_as_sides_relax_J_per_m2": null, "contact_angle_degrees": 65, "metal_surface_energy_J_per_m2": 3.37, "ceramic_surface_energy_mean_of_both_faces_J_per_m2": 3.45, "first_layer_above_highest_ceramic_atom_angstrom": 1.49, "first_layer_to_nearest_ceramic_atom": {"Mo–C": {"least_angstrom": 1.99, "mean_angstrom": 2.3, "film_atoms": 11, "film_atoms_near_the_least": 9, "near_means_within_angstrom": 0.35}, "Mo–Ti": {"least_angstrom": 2.52, "mean_angstrom": 2.74, "film_atoms": 11, "film_atoms_near_the_least": 7, "near_means_within_angstrom": 0.35}}, "in_the_top_angstrom_of_a_cell_of_the_bare_face": "1 C and 1 Ti, for the reconstruction under the film", "area_angstrom2": 79.2, "film_principal_strains": [0.0152, 0.0152], "angle_as_laid_between_film_shortest_in_plane_bond_and_face_shortest_repeat_degrees": 25.2, "k_mesh": [5, 2, 1], "structure_relaxed_by_PET_MAD": {"cell_angstrom": [[3.055, 4.321, 0.0], [-12.221, 8.642, 0.0], [0.0, 0.0, 27.312]], "elements": ["C", "C", "C", "C", "C", "C", "Ti", "Ti", "Ti", "Ti", "Ti", "Ti", "C", "C", "C", "C", "C", "C", "Ti", "Ti", "Ti", "Ti", "Ti", "Ti", "C", "C", "C", "C", "C", "C", "Ti", "Ti", "Ti", "Ti", "Ti", "Ti", "C", "C", "C", "C", "C", "C", "Ti", "Ti", "Ti", "Ti", "Ti", "Ti", "C", "C", "C", "C", "C", "C", "Ti", "Ti", "Ti", "Ti", "Ti", "Ti", "C", "C", "C", "C", "C", "C", "Ti", "Ti", "Ti", "Ti", "Ti", "Ti", "Mo", "Mo", "Mo", "Mo", "Mo", "Mo", "Mo", "Mo", "Mo", "Mo", "Mo", "Mo", "Mo", "Mo", "Mo", "Mo", "Mo", "Mo", "Mo", "Mo", "Mo", "Mo", "Mo", "Mo", "Mo", "Mo", "Mo", "Mo", "Mo", "Mo", "Mo", "Mo", "Mo", "Mo", "Mo", "Mo", "Mo", "Mo", "Mo", "Mo", "Mo", "Mo", "Mo", "Mo"], "positions_angstrom": [[-9.167, 10.804, 5.5], [-6.112, 6.483, 5.5], [-9.167, 6.483, 5.5], [-3.056, 6.483, 5.5], [-0.001, 2.162, 5.5], [-3.056, 2.162, 5.5], [-9.165, 8.641, 5.62], [-6.11, 4.32, 5.62], [-6.11, 8.641, 5.62], [-3.055, 4.32, 5.62], [-12.22, 8.641, 5.62], [0.001, 4.32, 5.62], [-7.638, 8.642, 6.951], [-4.583, 4.321, 6.951], [-4.583, 8.642, 6.951], [-1.527, 4.321, 6.951], [-10.693, 8.642, 6.951], [1.528, 4.321, 6.951], [-7.638, 10.802, 6.975], [-4.583, 6.481, 6.975], [-7.638, 6.481, 6.975], [-1.528, 6.481, 6.975], [1.527, 2.16, 6.975], [-1.528, 2.16, 6.975], [-9.166, 10.802, 8.559], [-6.111, 6.481, 8.559], [-9.166, 6.481, 8.559], [-3.055, 6.481, 8.559], [0.0, 2.16, 8.559], [-3.055, 2.16, 8.559], [-9.166, 8.642, 8.559], [-6.111, 4.321, 8.559], [-6.111, 8.642, 8.559], [-3.055, 4.321, 8.559], [0.0, 0.0, 8.559], [0.0, 4.321, 8.559], [-7.629, 8.648, 10.105], [-4.57, 4.329, 10.11], [-4.558, 8.66, 10.115], [-1.536, 4.312, 10.085], [-10.708, 8.628, 10.109], [1.513, 4.304, 10.098], [-7.639, 10.811, 10.048], [-4.56, 6.5, 10.056], [-7.622, 6.482, 10.052], [-1.527, 6.474, 10.05], [1.508, 2.149, 10.04], [-1.542, 2.156, 10.038], [-9.224, 10.783, 11.634], [-6.029, 6.52, 11.645], [-9.154, 6.502, 11.664], [-3.013, 6.496, 11.617], [-0.051, 2.112, 11.587], [-3.088, 2.144, 11.599], [-9.159, 8.63, 11.567], [-6.036, 4.36, 11.661], [-6.07, 8.688, 11.601], [-3.05, 4.304, 11.632], [-0.063, -0.032, 11.608], [-0.043, 4.289, 11.64], [-7.62, 8.683, 13.152], [-4.471, 4.332, 13.23], [-4.484, 8.778, 13.619], [-1.413, 4.169, 13.503], [-10.831, 8.611, 13.649], [1.374, 4.275, 13.233], [-7.704, 10.765, 12.99], [-4.456, 6.483, 13.002], [-7.547, 6.598, 12.996], [-1.522, 6.511, 13.016], [-10.809, 10.77, 12.959], [-1.588, 2.055, 12.962], [-4.68, 13.05, 15.12], [-5.087, 10.245, 15.354], [-2.318, 11.89, 15.236], [-7.053, 14.281, 15.296], [-7.321, 11.573, 15.368], [-9.544, 15.619, 15.217], [-9.69, 12.811, 14.865], [-12.17, 16.865, 14.825], [-9.314, 18.22, 15.024], [-14.905, 17.651, 14.858], [-11.987, 19.396, 15.399], [-3.282, 13.846, 17.441], [-3.591, 11.087, 17.403], [-3.867, 8.365, 17.422], [-5.747, 15.115, 17.423], [-6.05, 12.333, 17.456], [-8.224, 16.333, 17.32], [-8.525, 13.568, 17.394], [-10.731, 17.468, 17.35], [-10.995, 14.748, 17.278], [-13.309, 18.566, 17.362], [-13.531, 15.874, 17.327], [-4.662, 13.118, 19.589], [-4.94, 10.368, 19.589], [-2.162, 11.939, 19.589], [-7.162, 14.296, 19.589], [-7.44, 11.547, 19.589], [-9.662, 15.475, 19.589], [-9.94, 12.725, 19.589], [-12.162, 16.653, 19.589], [-9.384, 18.224, 19.589], [-14.661, 17.832, 19.589], [-11.884, 19.403, 19.589], [-3.273, 13.903, 21.812], [-3.551, 11.154, 21.812], [-3.829, 8.404, 21.812], [-5.773, 15.082, 21.812], [-6.051, 12.332, 21.812], [-8.273, 16.26, 21.812], [-8.551, 13.511, 21.812], [-10.773, 17.439, 21.812], [-11.05, 14.689, 21.812], [-13.272, 18.617, 21.812], [-13.55, 15.867, 21.812]]}, "structure_relaxed_by_DFT": {"cell_angstrom": [[3.055, 4.321, 0.0], [-12.221, 8.642, 0.0], [0.0, 0.0, 27.312]], "elements": ["C", "C", "C", "C", "C", "C", "Ti", "Ti", "Ti", "Ti", "Ti", "Ti", "C", "C", "C", "C", "C", "C", "Ti", "Ti", "Ti", "Ti", "Ti", "Ti", "C", "C", "C", "C", "C", "C", "Ti", "Ti", "Ti", "Ti", "Ti", "Ti", "C", "C", "C", "C", "C", "C", "Ti", "Ti", "Ti", "Ti", "Ti", "Ti", "C", "C", "C", "C", "C", "C", "Ti", "Ti", "Ti", "Ti", "Ti", "Ti", "C", "C", "C", "C", "C", "C", "Ti", "Ti", "Ti", "Ti", "Ti", "Ti", "Mo", "Mo", "Mo", "Mo", "Mo", "Mo", "Mo", "Mo", "Mo", "Mo", "Mo", "Mo", "Mo", "Mo", "Mo", "Mo", "Mo", "Mo", "Mo", "Mo", "Mo", "Mo", "Mo", "Mo", "Mo", "Mo", "Mo", "Mo", "Mo", "Mo", "Mo", "Mo", "Mo", "Mo", "Mo", "Mo", "Mo", "Mo", "Mo", "Mo", "Mo", "Mo", "Mo", "Mo"], "positions_angstrom": [[-9.167, 10.804, 5.5], [-6.112, 6.483, 5.5], [-9.167, 6.483, 5.5], [-3.056, 6.483, 5.5], [-0.001, 2.162, 5.5], [-3.056, 2.162, 5.5], [-9.165, 8.641, 5.62], [-6.11, 4.32, 5.62], [-6.11, 8.641, 5.62], [-3.055, 4.32, 5.62], [-12.22, 8.641, 5.62], [0.001, 4.32, 5.62], [-7.638, 8.642, 6.951], [-4.583, 4.321, 6.951], [-4.583, 8.642, 6.951], [-1.527, 4.321, 6.951], [-10.693, 8.642, 6.951], [1.528, 4.321, 6.951], [-7.638, 10.802, 6.975], [-4.583, 6.481, 6.975], [-7.638, 6.481, 6.975], [-1.528, 6.481, 6.975], [1.527, 2.16, 6.975], [-1.528, 2.16, 6.975], [-9.166, 10.802, 8.559], [-6.111, 6.481, 8.559], [-9.166, 6.481, 8.559], [-3.055, 6.481, 8.559], [0.0, 2.16, 8.559], [-3.055, 2.16, 8.559], [-9.166, 8.642, 8.559], [-6.111, 4.321, 8.559], [-6.111, 8.642, 8.559], [-3.055, 4.321, 8.559], [0.0, 0.0, 8.559], [0.0, 4.321, 8.559], [-7.633, 8.651, 10.078], [-4.569, 4.331, 10.076], [-4.557, 8.662, 10.086], [-1.538, 4.313, 10.055], [-10.715, 8.627, 10.087], [1.509, 4.301, 10.067], [-7.638, 10.806, 10.019], [-4.565, 6.508, 10.026], [-7.622, 6.486, 10.026], [-1.525, 6.47, 10.018], [1.505, 2.144, 10.015], [-1.546, 2.15, 10.011], [-9.23, 10.78, 11.623], [-6.031, 6.527, 11.627], [-9.156, 6.506, 11.645], [-3.008, 6.495, 11.605], [-0.056, 2.111, 11.574], [-3.082, 2.144, 11.575], [-9.155, 8.631, 11.551], [-6.036, 4.373, 11.602], [-6.082, 8.689, 11.58], [-3.062, 4.301, 11.56], [-0.062, -0.037, 11.561], [-0.035, 4.289, 11.583], [-7.624, 8.685, 13.098], [-4.467, 4.326, 13.183], [-4.496, 8.784, 13.573], [-1.379, 4.153, 13.489], [-10.838, 8.614, 13.615], [1.366, 4.297, 13.213], [-7.707, 10.766, 12.974], [-4.445, 6.5, 12.985], [-7.553, 6.6, 12.974], [-1.512, 6.496, 12.99], [-10.821, 10.762, 12.946], [-1.591, 2.067, 12.951], [-4.659, 13.05, 15.086], [-5.1, 10.215, 15.319], [-2.32, 11.869, 15.216], [-7.01, 14.309, 15.256], [-7.292, 11.593, 15.339], [-9.528, 15.651, 15.19], [-9.668, 12.844, 14.807], [-12.155, 16.913, 14.763], [-9.311, 18.255, 15.018], [-14.918, 17.598, 14.787], [-11.98, 19.398, 15.393], [-3.29, 13.866, 17.419], [-3.59, 11.074, 17.376], [-3.862, 8.369, 17.404], [-5.729, 15.148, 17.385], [-6.027, 12.343, 17.419], [-8.2, 16.356, 17.298], [-8.51, 13.589, 17.366], [-10.72, 17.472, 17.343], [-10.982, 14.763, 17.256], [-13.317, 18.566, 17.356], [-13.519, 15.894, 17.315], [-4.648, 13.13, 19.547], [-4.926, 10.38, 19.547], [-2.149, 11.951, 19.547], [-7.148, 14.308, 19.547], [-7.426, 11.558, 19.547], [-9.648, 15.486, 19.547], [-9.926, 12.737, 19.547], [-12.148, 16.665, 19.547], [-9.37, 18.236, 19.547], [-14.648, 17.843, 19.547], [-11.87, 19.414, 19.547], [-3.26, 13.915, 21.77], [-3.538, 11.166, 21.77], [-3.815, 8.416, 21.77], [-5.76, 15.094, 21.77], [-6.037, 12.344, 21.77], [-8.259, 16.272, 21.77], [-8.537, 13.522, 21.77], [-10.759, 17.45, 21.77], [-11.037, 14.701, 21.77], [-13.259, 18.629, 21.77], [-13.537, 15.879, 21.77]]}, "notes_on_the_results": {"warnings": ["The ceramic's top, from which the height is taken, is at its highest C, and 0.54 Å above the bare face's. Of the atoms in its outer 1 Å, 5 of 6 C have risen by 0.11 to 0.54 Å. The rest have kept their heights within 0.1 Å.", "The film lies on a reconstruction that, when bare, is 0.65 J/m² above the other. The work to part assumes that the face has time to rebuild as it's bared, and would be 5.45 J/m² if it hadn't. A film that is laid cold may stay on the lower reconstruction, where it takes 4.29 J/m² to part.", "The lowest reconstruction that was found lies 0.06 J/m² below the bare slab to which the work to part is counted, but doesn't fit this cell. So the work may be up to that much too high. The searches were short, so there may be lower ones."], "why_null": "work_to_part_by_PET_MAD_J_per_m2 and given_back_as_sides_relax_J_per_m2 weren't calculated for the slabs that give the work to part."}, "run_times": ["search of a film's placings with PET-MAD (116 atoms): 70 s on 16 vCPUs (Intel Xeon).", "r²SCAN+rVV10 relaxation of a slab, 5 runs (44 to 116 atoms): 82 to 448 s each on 16 vCPUs (AMD EPYC, Intel Xeon).", "r²SCAN+rVV10 single point of a bare slab, 2 runs (72 atoms): 27 to 37 s each on 16 vCPUs (AMD EPYC, Intel Xeon).", "r²SCAN+rVV10 single point of a bare film in the DFT code, 2 runs (44 atoms): 21 to 117 s each on 16 vCPUs (AMD EPYC, Intel Xeon).", "r²SCAN+rVV10 single point of a joined cell, 2 runs (116 atoms): 109 to 258 s each on 16 vCPUs (Intel Xeon).", "search of a film's placings with PET-MAD (116 atoms): 103 s on 16 vCPUs (AMD EPYC).", "r²SCAN+rVV10 relaxation of a joined cell (116 atoms): 408 s on 16 vCPUs (Intel Xeon).", "r²SCAN+rVV10 relaxation of a bare slab, 2 runs (72 atoms): 48 to 346 s each on 16 vCPUs (AMD EPYC).", "r²SCAN+rVV10 relaxation of a bare film in the DFT code, 2 runs (44 atoms): 101 to 623 s each on 16 vCPUs (Intel Xeon)."]}